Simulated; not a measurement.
{"series": "On α-AlF₃(01-12) with one added AlF₃ unit, one Al atom takes one tfac after another", "what_changes": "their number", "about": "These values are gathered from the members' own records, and the series may have further members that aren't given here. A pair of members is compared in the methods that have both. The methods disagree on it if two put it in opposite orders, each by more than any stated margin, and it's otherwise too close to tell if one is within that margin. Signs are counted likewise. A percentage is null where the mean size is within the margin. Agreement between methods doesn't show that they're right.", "quantities": [{"quantity": "the energy to take up the last ligand from its acid, in eV", "methods_and_checks": ["A model of a step in thermal atomic layer etching. Materials and reagents are varied systematically, so this pair needn't be a known or workable etch. Each value is the energy of its equation's right side less the left, so a large positive one is a very unfavourable step. What isn't in square brackets is a gas. Each gas is the one written molecule, though some would condense or form dimers, as those of Al and Ga do strongly. Plane-wave PAW DFT, with no zero-point terms. Learned potentials proposed the structures, r²SCAN+rVV10 converged them, and any other method is a single point on those. RPBE has no dispersion term, so can put a state that dispersion binds, as it does a large adsorbed molecule, far too high. This sort missed our check against the temperatures at which chlorosilanes and TiCl₄ begin to etch fluoride powders, which tests only an order. Over 17 cases, the energy of an atom's whole removal from one flat face in r²SCAN+rVV10 put 28 of 38 like pairs (74%) in the measured order, where the mark was 75% and chance gives 50%. Those cases rest on seven slabs, and no other ligand or sort of surface was tested. With two or more ligands on the atom, one search alone can miss a far lower form. "], "members": [{"member": "1", "note": "[surface] + Htfac → [Al with 1 tfac] + HF. tfac is trifluoroacetylacetonate.", "r²SCAN+rVV10": -0.8, "HSE06-D3(BJ)": -0.62, "rev-vdW-DF2": -0.6, "ωB97M-V": -0.85}, {"member": "2", "note": "[Al with 1 tfac] + Htfac → [Al with 2 tfac] + HF. tfac is trifluoroacetylacetonate.", "r²SCAN+rVV10": -0.83, "HSE06-D3(BJ)": -0.64, "rev-vdW-DF2": -0.56, "ωB97M-V": -0.87}, {"member": "3", "note": "[Al with 2 tfac] + Htfac → [Al with 3 tfac] + HF. tfac is trifluoroacetylacetonate. By a learned potential, the surface with 3 tfac on its Al atom and 3 F fewer is metastable by about 0.9 eV.", "r²SCAN+rVV10": -0.18, "HSE06-D3(BJ)": -0.08, "rev-vdW-DF2": 0.0, "RPBE": 1.02, "ωB97M-V": -0.27}]}, {"quantity": "the energy for the atom to leave with its ligands, in eV", "methods_and_checks": ["A model of a step in thermal atomic layer etching. Materials and reagents are varied systematically, so this pair needn't be a known or workable etch. Each value is the energy of its equation's right side less the left, so a large positive one is a very unfavourable step. What isn't in square brackets is a gas. Each gas is the one written molecule, though some would condense or form dimers, as those of Al and Ga do strongly. Plane-wave PAW DFT, with no zero-point terms. Learned potentials proposed the structures, r²SCAN+rVV10 converged them, and any other method is a single point on those. RPBE has no dispersion term, so can put a state that dispersion binds, as it does a large adsorbed molecule, far too high. This sort missed our check against the temperatures at which chlorosilanes and TiCl₄ begin to etch fluoride powders, which tests only an order. Over 17 cases, the energy of an atom's whole removal from one flat face in r²SCAN+rVV10 put 28 of 38 like pairs (74%) in the measured order, where the mark was 75% and chance gives 50%. Those cases rest on seven slabs, and no other ligand or sort of surface was tested. With two or more ligands on the atom, one search alone can miss a far lower form. "], "members": [{"member": "1", "note": "[Al with 1 tfac] → [vacancy] + AlF₂(tfac).", "r²SCAN+rVV10": 3.28, "HSE06-D3(BJ)": 2.78, "rev-vdW-DF2": 2.57, "RPBE": 0.7, "ωB97M-V": 3.12}, {"member": "2", "note": "[Al with 2 tfac] → [vacancy] + AlF(tfac)₂.", "r²SCAN+rVV10": 4.08, "HSE06-D3(BJ)": 3.4, "rev-vdW-DF2": 3.2, "RPBE": 0.56, "ωB97M-V": 3.89}, {"member": "3", "note": "[Al with 3 tfac] → [vacancy] + Al(tfac)₃. By a learned potential, the surface with 3 tfac on its Al atom and 3 F fewer is metastable by about 0.9 eV.", "r²SCAN+rVV10": 3.97, "HSE06-D3(BJ)": 3.24, "rev-vdW-DF2": 2.99, "RPBE": -0.25, "ωB97M-V": 3.81}], "agreement": {"margin": 0.03, "all methods but RPBE": {"on_each_member's_sign": {"agree": 3, "disagree": 0}, "on_each_pair's_order": {"agree": 3, "disagree": 0}}, "all methods": {"on_each_member's_sign": {"agree": 2, "disagree": 1}, "on_each_pair's_order": {"agree": 1, "disagree": 2}}, "HSE06-D3(BJ) against r²SCAN+rVV10": {"on_each_member's_sign": {"agree": 3, "disagree": 0}, "on_each_pair's_order": {"agree": 3, "disagree": 0}, "mean_difference": -0.637, "mean_absolute_difference_as_percent_of_the_mean_size": 16.9, "mean_absolute_difference_in_changes_between_members_as_percent_of_their_mean_size": 28.7}, "rev-vdW-DF2 against r²SCAN+rVV10": {"on_each_member's_sign": {"agree": 3, "disagree": 0}, "on_each_pair's_order": {"agree": 3, "disagree": 0}, "mean_difference": -0.857, "mean_absolute_difference_as_percent_of_the_mean_size": 22.7, "mean_absolute_difference_in_changes_between_members_as_percent_of_their_mean_size": 33.7}, "ωB97M-V against r²SCAN+rVV10": {"on_each_member's_sign": {"agree": 3, "disagree": 0}, "on_each_pair's_order": {"agree": 3, "disagree": 0}, "mean_difference": -0.17, "mean_absolute_difference_as_percent_of_the_mean_size": 4.5, "mean_absolute_difference_in_changes_between_members_as_percent_of_their_mean_size": 3.8}, "RPBE against r²SCAN+rVV10": {"on_each_member's_sign": {"agree": 2, "disagree": 1}, "on_each_pair's_order": {"agree": 1, "disagree": 2}, "mean_difference": -3.44, "mean_absolute_difference_as_percent_of_the_mean_size": 91.1, "mean_absolute_difference_in_changes_between_members_as_percent_of_their_mean_size": 205.0}}}, {"quantity": "the energy of the whole removal from this site, in eV", "methods_and_checks": ["A model of a step in thermal atomic layer etching. Materials and reagents are varied systematically, so this pair needn't be a known or workable etch. Each value is the energy of its equation's right side less the left, so a large positive one is a very unfavourable step. What isn't in square brackets is a gas. Each gas is the one written molecule, though some would condense or form dimers, as those of Al and Ga do strongly. Plane-wave PAW DFT, with no zero-point terms. Learned potentials proposed the structures, r²SCAN+rVV10 converged them, and any other method is a single point on those. RPBE has no dispersion term, so can put a state that dispersion binds, as it does a large adsorbed molecule, far too high. This sort missed our check against the temperatures at which chlorosilanes and TiCl₄ begin to etch fluoride powders, which tests only an order. Over 17 cases, the energy of an atom's whole removal from one flat face in r²SCAN+rVV10 put 28 of 38 like pairs (74%) in the measured order, where the mark was 75% and chance gives 50%. Those cases rest on seven slabs, and no other ligand or sort of surface was tested. With two or more ligands on the atom, one search alone can miss a far lower form. "], "members": [{"member": "1", "note": "[surface] + Htfac → [vacancy] + AlF₂(tfac) + HF.", "r²SCAN+rVV10": 2.47, "HSE06-D3(BJ)": 2.16, "rev-vdW-DF2": 1.97, "RPBE": 1.08, "ωB97M-V": 2.26}, {"member": "2", "note": "[surface] + 2 Htfac → [vacancy] + AlF(tfac)₂ + 2 HF.", "r²SCAN+rVV10": 2.45, "HSE06-D3(BJ)": 2.13, "rev-vdW-DF2": 2.03, "RPBE": 1.36, "ωB97M-V": 2.16}, {"member": "3", "note": "[surface] + 3 Htfac → [vacancy] + Al(tfac)₃ + 3 HF.", "r²SCAN+rVV10": 2.15, "HSE06-D3(BJ)": 1.89, "rev-vdW-DF2": 1.83, "RPBE": 1.57, "ωB97M-V": 1.82}], "agreement": {"margin": 0.03, "all methods but RPBE": {"on_each_member's_sign": {"agree": 3, "disagree": 0}, "on_each_pair's_order": {"agree": 2, "disagree": 1}}, "all methods": {"on_each_member's_sign": {"agree": 3, "disagree": 0}, "on_each_pair's_order": {"agree": 0, "disagree": 3}}, "HSE06-D3(BJ) against r²SCAN+rVV10": {"on_each_member's_sign": {"agree": 3, "disagree": 0}, "on_each_pair's_order": {"agree": 2, "disagree": 0, "too_close_to_tell": 1}, "mean_difference": -0.297, "mean_absolute_difference_as_percent_of_the_mean_size": 12.6, "mean_absolute_difference_in_changes_between_members_as_percent_of_their_mean_size": 18.8}, "rev-vdW-DF2 against r²SCAN+rVV10": {"on_each_member's_sign": {"agree": 3, "disagree": 0}, "on_each_pair's_order": {"agree": 2, "disagree": 0, "too_close_to_tell": 1}, "mean_difference": -0.413, "mean_absolute_difference_as_percent_of_the_mean_size": 17.5, "mean_absolute_difference_in_changes_between_members_as_percent_of_their_mean_size": 56.3}, "ωB97M-V against r²SCAN+rVV10": {"on_each_member's_sign": {"agree": 3, "disagree": 0}, "on_each_pair's_order": {"agree": 2, "disagree": 0, "too_close_to_tell": 1}, "mean_difference": -0.277, "mean_absolute_difference_as_percent_of_the_mean_size": 11.7, "mean_absolute_difference_in_changes_between_members_as_percent_of_their_mean_size": 37.5}, "RPBE against r²SCAN+rVV10": {"on_each_member's_sign": {"agree": 3, "disagree": 0}, "on_each_pair's_order": {"agree": 0, "disagree": 2, "too_close_to_tell": 1}, "mean_difference": -1.02, "mean_absolute_difference_as_percent_of_the_mean_size": 43.3, "mean_absolute_difference_in_changes_between_members_as_percent_of_their_mean_size": 253.1}}}, {"quantity": "the energy of the whole removal from the bulk crystal, in eV", "methods_and_checks": ["A model of a step in thermal atomic layer etching. Materials and reagents are varied systematically, so this pair needn't be a known or workable etch. Each value is the energy of its equation's right side less the left, so a large positive one is a very unfavourable step. What isn't in square brackets is a gas. Each gas is the one written molecule, though some would condense or form dimers, as those of Al and Ga do strongly. Plane-wave PAW DFT, with no zero-point terms. Learned potentials proposed the structures, r²SCAN+rVV10 converged them, and any other method is a single point on those. RPBE has no dispersion term, so can put a state that dispersion binds, as it does a large adsorbed molecule, far too high. This sort missed our check against the temperatures at which chlorosilanes and TiCl₄ begin to etch fluoride powders, which tests only an order. Over 17 cases, the energy of an atom's whole removal from one flat face in r²SCAN+rVV10 put 28 of 38 like pairs (74%) in the measured order, where the mark was 75% and chance gives 50%. Those cases rest on seven slabs, and no other ligand or sort of surface was tested. With two or more ligands on the atom, one search alone can miss a far lower form. "], "members": [{"member": "1", "note": "[Al's share of the crystal] + Htfac → AlF₂(tfac) + HF.", "r²SCAN+rVV10": 2.39, "HSE06-D3(BJ)": 2.1, "rev-vdW-DF2": 1.95, "RPBE": 1.08, "ωB97M-V": 2.2}, {"member": "2", "note": "[Al's share of the crystal] + 2 Htfac → AlF(tfac)₂ + 2 HF.", "r²SCAN+rVV10": 2.37, "HSE06-D3(BJ)": 2.07, "rev-vdW-DF2": 2.01, "RPBE": 1.36, "ωB97M-V": 2.1}, {"member": "3", "note": "[Al's share of the crystal] + 3 Htfac → Al(tfac)₃ + 3 HF.", "r²SCAN+rVV10": 2.07, "HSE06-D3(BJ)": 1.84, "rev-vdW-DF2": 1.81, "RPBE": 1.56, "ωB97M-V": 1.76}], "agreement": {"margin": 0.03, "all methods but RPBE": {"on_each_member's_sign": {"agree": 3, "disagree": 0}, "on_each_pair's_order": {"agree": 2, "disagree": 1}}, "all methods": {"on_each_member's_sign": {"agree": 3, "disagree": 0}, "on_each_pair's_order": {"agree": 0, "disagree": 3}}, "HSE06-D3(BJ) against r²SCAN+rVV10": {"on_each_member's_sign": {"agree": 3, "disagree": 0}, "on_each_pair's_order": {"agree": 2, "disagree": 0, "too_close_to_tell": 1}, "mean_difference": -0.273, "mean_absolute_difference_as_percent_of_the_mean_size": 12.0, "mean_absolute_difference_in_changes_between_members_as_percent_of_their_mean_size": 21.9}, "rev-vdW-DF2 against r²SCAN+rVV10": {"on_each_member's_sign": {"agree": 3, "disagree": 0}, "on_each_pair's_order": {"agree": 2, "disagree": 0, "too_close_to_tell": 1}, "mean_difference": -0.353, "mean_absolute_difference_as_percent_of_the_mean_size": 15.5, "mean_absolute_difference_in_changes_between_members_as_percent_of_their_mean_size": 56.3}, "ωB97M-V against r²SCAN+rVV10": {"on_each_member's_sign": {"agree": 3, "disagree": 0}, "on_each_pair's_order": {"agree": 2, "disagree": 0, "too_close_to_tell": 1}, "mean_difference": -0.257, "mean_absolute_difference_as_percent_of_the_mean_size": 11.3, "mean_absolute_difference_in_changes_between_members_as_percent_of_their_mean_size": 37.5}, "RPBE against r²SCAN+rVV10": {"on_each_member's_sign": {"agree": 3, "disagree": 0}, "on_each_pair's_order": {"agree": 0, "disagree": 2, "too_close_to_tell": 1}, "mean_difference": -0.943, "mean_absolute_difference_as_percent_of_the_mean_size": 41.4, "mean_absolute_difference_in_changes_between_members_as_percent_of_their_mean_size": 250.0}}}]}